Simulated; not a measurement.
{"step": "SiH2F* → SiH2* + F*", "face": "ZrSi₂(021)", "about": "Part of a network of reactions for the thermal atomic layer deposition of ZrSi2 on itself. The slab was cut from the crystal at rev-vdW-DF2's lattice (a = 3.698, b = 14.789, c = 3.674 Å), and is 8.9 Å thick, with its lowest 56% of atoms held and Si outermost. In rev-vdW-DF2 it had the lowest surface energy, by only 2.8%, of 36 endings of 9 low-index faces that aren't polar, each in its smallest cell, at chemical potentials midway between those of the film's equilibria with its two neighbouring solids. In rev-vdW-DF2's tests of this slab with Cl, CO and an adatom, a finer k-mesh than the energies' moved an energy of adsorption by up to 0.02 eV (1.3%), a wider cell (where the site was the same) by 0.03 eV (2.3%), and more held layers by 0.10 eV (7.1%), where the percentages are of those energies' mean size. By rev-vdW-DF2's static energies this ending would take up more Si even at the film's Si-poor limit, so a lone fragment here binds to a face that would probably be partly covered.", "method": "Plane-wave PAW DFT in our DFT code. rev-vdW-DF2 made the structures and vibrations, from starts that learned potentials proposed, and r²SCAN+rVV10, optB88-vdW and RPBE are single points on those structures. optB88-vdW is close kin to rev-vdW-DF2, so their agreement shows little, and RPBE has no dispersion, so it binds large fragments too weakly. A star marks what is adsorbed. Each fragment is alone in its cell on a clean face, where a film that grows is crowded and rough. Energies are electronic, with no zero-point energy unless they say so. The slab is Zr18Si36, with its lowest 30 atoms held, in a cell of 0.92 nm² by 25 Å, with a dipole correction. Its k-mesh is 2×2 shifted for structures and 3×3 for energies, which are extrapolated from a Gaussian smearing of 0.2 eV. Each energy had a search for lower electronic states. rev-vdW-DF2's also tested for a magnet, and the other methods have spin only where it found one. Wavenumbers are with the slab held still, so by the reduced mass the stretch of a bond to one of its atoms is too low, by up to about half where that atom is much the lighter. Reactants and products are each at their lowest found, and apart, from runs that aren't among those timed here. Atoms count as bonded within 1.22 times the sum of their covalent radii plus 0.1 Å, and hollows of different stacking aren't told apart.", "search": "The learned potential PET-MAD began 18 scans and 40 guesses with the bonds half made, and refined the lowest, which it also tried at 24 other places. Another learned potential climbed from 32 copies of the lowest tops. DFT tried 3 of the lowest paths, and a lower one may exist. Moves between sites and conformers are taken to be faster than the step. One calculator jumped between all these structures, which is the likely cause of any warning on its trajectory's energy.", "known_errors": ["Against 15 barriers of small molecules on Ru, Rh, Ir and NiAl, derived from measurements (three are those of functionals that match molecular beams, one of them RPBE), the mean absolute error was 0.41 eV (46% of the mean size) in rev-vdW-DF2, 0.50 (55%) in r²SCAN+rVV10, 0.35 (39%) in optB88-vdW and 0.16 (18%) in RPBE. On average rev-vdW-DF2 put the 7 from the gas 0.56 eV (77%) too low, the 5 splittings on the surface 0.29 eV (31%) too low and the 3 recombinations 0.28 eV (22%) too high. In rev-vdW-DF2, 29 differences between them of over 0.2 eV (0.87 on average) were 58% off, and 86% had the right sign. So rev-vdW-DF2 missed our pass mark (0.2 eV and 25%, with differences under 50% off and 85% right in sign). RPBE met it. Trends between faces are barely tested. No measured case had a halogen, a precursor or a large ligand, or was on Mo or a silicide.", "A random 162 steps were searched again on PET-MAD alone, about three times as hard and from another seed. In rev-vdW-DF2 its top was over 0.1 eV lower (about 14% of a typical barrier) in 24, and that much higher in 11. Only 10 of the lower ones were converged saddles that lead to the products, and those were at most 0.5 eV lower.", "As a test of the program alone, VASP made r²SCAN+rVV10 single points on the same structures for 1099 steps of smaller fragments without spin. Its barriers differed from our DFT code's by a mean 0.004 eV (0.6% of their mean size), and by at most 0.03."], "outcome": "The top is a saddle that was converged on DFT's forces, with a negative curvature along its mode. DFT relaxations from its two sides gave the structures before and after it. Those could stop at 0.05 eV/Å, so either may be a shelf and no true minimum.", "top_above_the_reactants_eV": {"rev-vdW-DF2": 0.72, "r²SCAN+rVV10": 0.81, "optB88-vdW": 0.76, "RPBE": 0.91, "range": "0.19 eV, 24% of their mean size (0.09 eV without RPBE)"}, "reaction_energy_eV": {"rev-vdW-DF2": -0.16, "r²SCAN+rVV10": -0.25, "optB88-vdW": -0.08, "RPBE": -0.04, "range": "0.21 eV, 158% of their mean size (0.17 eV without RPBE)", "signs": "agree"}, "rates": {"about": "By transition-state theory, at kT/h over the highest in free energy of the top and the two sides, with no tunnelling, diffusion or count of equivalent paths. Where two fragments meet, a constant is per site, and is to be multiplied by both coverages. The adsorbate's atoms vibrate harmonically on a rigid slab, with imaginary modes and those under 50 cm⁻¹ raised to that, which understates the entropy of what is loosely bound.", "°C": [200, 300, 400], "forward": {"rev-vdW-DF2_zero_point_change_to_the_top_eV": -0.05, "rev-vdW-DF2_prefactor_over_the_top_at_300_°C_per_s": "1.2e+12", "log10_rate_constant_per_s": {"rev-vdW-DF2": [4.9, 6.2, 7.1], "r²SCAN+rVV10": [4.0, 5.4, 6.4], "optB88-vdW": [4.5, 5.9, 6.8], "RPBE": [2.9, 4.5, 5.7], "range": [2.0, 1.7, 1.4], "range_without_RPBE": [0.9, 0.8, 0.7]}}, "backward": {"rev-vdW-DF2_zero_point_change_to_the_top_eV": -0.01, "rev-vdW-DF2_prefactor_over_the_top_at_300_°C_per_s": "4.8e+12", "log10_rate_constant_per_s": {"rev-vdW-DF2": [3.3, 5.0, 6.1], "r²SCAN+rVV10": [1.5, 3.4, 4.8], "optB88-vdW": [3.8, 5.4, 6.5], "RPBE": [2.6, 4.3, 5.6], "range": [2.3, 2.0, 1.7], "range_without_RPBE": [2.3, 2.0, 1.7]}}}, "in_rev-vdW-DF2": {"apart": {"SiH2F*": "Si to 1 Si and 1 Zr; H to 1 Zr", "F*": "F to 1 Si and 1 Zr", "SiH2*": "Si to 2 Si and 2 Zr; H to 1 Zr"}, "along_the_path": {"before": {"eV_against_the_top_on_the_structures_mesh": -0.38, "parting_F1–Si2_Å": 1.77, "bonded": "F to 1 Zr; Si to 2 Si and 2 Zr; H to 1 Zr"}, "top": {"eV_against_the_top_on_the_structures_mesh": 0.0, "parting_F1–Si2_Å": 2.54, "bonded": "F to 1 Zr; Si to 2 Si and 2 Zr; H to 1 Zr"}, "after": {"eV_against_the_top_on_the_structures_mesh": -0.78, "parting_F1–Si2_Å": 4.72, "bonded": "F to 1 Si and 1 Zr; Si to 2 Si and 2 Zr; H to 1 Zr"}}, "at_the_top": {"bonds_to_the_slab_Å": {"F1–Zr(s)": [2.17], "Si2–Si(s)": [2.31, 2.4], "Si2–Zr(s)": [2.81, 3.09], "H4–Zr(s)": [2.12]}, "own_bonds_Å": {"Si2–H3": 1.49, "Si2–H4": 1.59}, "bader_charge_e": -0.84, "bader_charges_e": {"F1": -0.78, "Si2": 1.15, "H3": -0.58, "H4": -0.63}, "work_function_eV": {"clean": 4.95, "with_it": 4.75}, "d_band_centre_of_the_bonded_atoms_when_clean_eV": 1.29, "largest_move_of_a_slab_atom_Å": 0.15, "wavenumbers_cm-1": "151i 154 178 267 312 333 507 522 587 1146 1609 2162", "structure_Å": "F1 0.00 0.00 0.76; Si2 -0.98 -2.33 0.97; H3 -0.97 -2.15 2.44; H4 -1.82 -3.68 0.81; Zr(s) 0.54 -0.75 -1.21; Zr(s) -1.57 -3.92 -1.28; Si(s) -2.33 -1.11 -0.46; Si(s) 1.03 -3.33 0.11"}}, "run_times": ["a search for a fragment's poses with the learned potential PET-MAD (58 atoms): 109 s on 16 vCPUs (AMD EPYC).", "a search for a step's saddles with the learned potential PET-MAD (58 atoms): 807 s on 16 vCPUs (AMD EPYC).", "rev-vdW-DF2 search for a saddle and its ends in our DFT code, with the learned potential PET-MAD choosing the steps (58 atoms): 349 s on 16 vCPUs (AMD EPYC).", "rev-vdW-DF2 relaxation of a slab in our DFT code (54 atoms): 18 s on 16 vCPUs (AMD EPYC).", "rev-vdW-DF2 single point on a slab in our DFT code, with a search for lower electronic states, 3 runs (54 to 58 atoms): 11 to 262 s each on 16 vCPUs (AMD EPYC, Intel Xeon).", "r²SCAN+rVV10 single point on a slab in our DFT code, with a search for lower electronic states, 2 runs (54 to 58 atoms): 78 to 105 s each on 16 vCPUs (AMD EPYC, Intel Xeon).", "optB88-vdW single point on a slab in our DFT code, with a search for lower electronic states, 2 runs (54 to 58 atoms): 50 s each on 16 vCPUs (Intel Xeon).", "RPBE single point on a slab in our DFT code, with a search for lower electronic states, 2 runs (54 to 58 atoms): 16 to 17 s each on 16 vCPUs (AMD EPYC).", "searches for saddles and their ends with a learned potential, and not DFT (58 atoms): 5 s on one shared H100.", "rev-vdW-DF2 force constants of an adsorbate by finite differences in our DFT code (58 atoms): 185 s on 16 vCPUs (Intel Xeon)."]}